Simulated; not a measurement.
{"formula": "Ti4BBi2", "space_group": "I4/mcm", "property": "electric field gradients and quadrupole couplings", "method": {"name": "r²SCAN", "program": "dft", "known_error": "In our tests on 74 crystals, none a known magnet or with a U, 83 quadrupole couplings lay typically 10% from the measured ones, but small ones can be far off, and in four salts with nearly degenerate d orbitals Fe's Mössbauer splittings were mostly 1.6 to 3 times too large."}, "notes": ["The gradients are for atoms at rest. Vzz is the tensor's principal value of largest size. A coupling is the size of eQVzz/h, for the isotope's tabulated quadrupole moment Q (Stone, IAEA, INDC(NDS)-0833, 2021, and for Bi arXiv:2503.19488). The gradients are calculated with harder PAW data than usual, which can change the gradients at elements other than Bi by about a tenth.", "Spin–orbit coupling is left out, which can move the gradients at and beside Bi. In our tests it moved some heavy elements' by next to nothing, and Bi's in Bi₂Se₃ by over half.", "The gradients are those of the magnetic state, whose order, uneven filling of the orbitals or slight distortion can give a site a gradient or an asymmetry that the structure's symmetry forbids. Where it makes a site's atoms differ, the largest is given. An NQR line leaves out the hyperfine field of that order, which would split it."], "caution": "Some of these results are doubtful; see the notes after them.", "values": {"sites": {"Ti": {"Vzz_1e21_V_per_m2": -1.55, "asymmetry": 0.68, "isotope": "49Ti", "quadrupole_coupling_size_MHz": 9.24, "highest_NQR_line_MHz": 1.88}, "B": {"Vzz_1e21_V_per_m2": 1.17, "asymmetry": 0.0, "isotope": "11B", "quadrupole_coupling_size_MHz": 1.15, "highest_NQR_line_MHz": 0.574}, "Bi": {"Vzz_1e21_V_per_m2": -15.5, "asymmetry": 0.13, "Vzz_axis": "at right angles to c (towards a neighbouring Ti)", "isotope": "209Bi", "quadrupole_coupling_size_MHz": 159, "highest_NQR_line_MHz": 26.4}}}, "structure": {"cell": {"a": 10.391, "c": 4.806}, "sites": [["Ti", "16k", 0.0732, 0.184, 0], ["B", "4a", 0, 0, 0.25], ["Bi", "8h", 0.1426, 0.6426, 0]], "relaxed_in": "r²SCAN", "starting_structure": "a calculated one from the Alexandria database"}, "ground_state": {"method": "r²SCAN", "program": "dft", "energy_above_hull_meV_per_atom": 15, "magnetic_order": "antiferromagnetic", "kind_of_order_is_decided_in_this_method": false}, "notes_on_the_results": {"notes": ["Among the atoms of Bi, Vzz lies along 2 different directions.", "By Löwdin's projections, Bi's p orbital along the axis of Vzz holds 1.26 electrons, and the two across it 1.26 each on average. These counts move charge from anions to cations, so they compare only between sites with like neighbours, and to about 0.03 electron. In our tests an imbalance of under 0.2 electron followed the gradient poorly.", "At Ti and B, a coarser mesh of k-points may change the gradient by up to a quarter, or by 0.04 × 10²¹ V/m² where it is small.", "The remaining notes are on the crystal's structure and ground state.", "The crystal lies 15 meV per atom above another structure of this formula, one built by analogy with a form of Ti₄BeBi₂, in space group I4/m.", "The magnetic order is undecided, since the lowest states are too close to rank with confidence. DFT often gives a metal weak moments that the real one lacks, so this one's may not be real."]}, "run_times": {"this_property": ["r²SCAN single point with electric field gradients, 2 runs (28 atoms, spin-polarised, 800 eV cutoff): 2.1 min (108 k-points) and 4.3 min (192 k-points) on 16 vCPUs (AMD EPYC).", "r²SCAN single point (28 atoms, 180 k-points, spin-polarised): 56 s on 16 vCPUs (AMD EPYC).", "Together these used 2.0 vCPU-hours."]}}